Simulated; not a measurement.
{"formula": "La2Fe2Ga", "space_group": "Immm", "property": "orbital make-up of the electronic states", "method": {"name": "r²SCAN, with Löwdin's projections of the states", "program": "our DFT code", "known_error": "In our tests on 61 crystals, our DFT code and VASP agreed within 0.05 eV on a centre and 1 point on a share nine times in ten, but another choice of orbitals often changes a share by 10 to 60% of itself, and typically moves a centre by 0.1 eV, or by 0.3 for an early metal's d and 0.7 for a metal's p."}, "notes": ["Our DFT code projects the states on free atoms' orbitals, made orthogonal by Löwdin's method, and our own script averages over energy, so counts and shares are approximate.", "A shell's centre is the mean energy of the middle 80% of its filled states, over all its element's atoms, and its marks are the means around their 10% and 90% points. Its count includes its share of the bonds, so a formally empty shell has one too.", "Energies are from the Fermi level, and states are counted down to −12 eV, or −17 for La 5d, Ga 4s and Ga 4p. A shell may have gaps between its marks, so its centre is a mean and needn't be a level. Weight in a distant band can pull a mark far out, and the centre too.", "Densities of states are of both spins, and are converged to about 5%, except beside narrow peaks and in dips. Those at the Fermi level are averaged over about 0.1 eV, so beside a steep edge they take in its tail.", "The rest of the states lies in shells that aren't named, such as most elements' outer s, or in no orbital, as between the atoms. Most metals' empty p shells aren't projected on, so their neighbours' counts and shares take in part of that weight.", "The d shell of La is wide enough to take in part of the neighbours' states, so its weight in the filled states and at the Fermi level can be too high.", "The f shell of La is empty in the free atom, so its count is mixed in from other states, and its weight in the filled states and at the Fermi level depends much on the projection.", "The remaining notes are on the crystal's structure and ground state.", "r²SCAN puts the magnetic metals Cr, Fe and Co too low in energy beside many of their compounds, so one that has been made can seem unstable, most of all where that element is among its competing phases.", "r²SCAN can give a metal moments that are too large, or that the real one lacks, and can choose the wrong order."], "caution": "The crystal's structure or ground state is in some doubt; see the notes after the results.", "structure": {"cell": {"a": 4.331, "b": 5.403, "c": 9.531}, "sites": [["La", "4i", 0, 0, 0.3083], ["Fe", "4g", 0, 0.2611, 0], ["Ga", "2b", 0, 0.5, 0.5]], "relaxed_in": "r²SCAN", "starting_structure": "a guess, made by putting other elements into a known structure and scaling its cell"}, "values": {"filled_shells": {"La 5d": {"electrons_per_atom": 2.4, "centre_eV": -1.77, "lower_mark_eV": -4.8, "upper_mark_eV": -0.4}, "La 4f": {"electrons_per_atom": 0.2, "centre_eV": -1.21, "lower_mark_eV": -3.3, "upper_mark_eV": -0.2}, "Fe 3d": {"electrons_per_atom": 6.6, "centre_eV": -2.53, "lower_mark_eV": -3.7, "upper_mark_eV": -0.6}, "Ga 4s": {"electrons_per_atom": 1.2, "centre_eV": -6.54, "lower_mark_eV": -7.3, "upper_mark_eV": -3.1}, "Ga 4p": {"electrons_per_atom": 2.5, "centre_eV": -2.06, "lower_mark_eV": -4.1, "upper_mark_eV": -0.5}}, "states_at_the_fermi_level_per_eV_per_atom": 0.72, "mean_states_per_eV_per_atom_in_ranges_from_the_fermi_level": {"−1.5 to 0 eV": 1.08, "−0.3 to 0 eV": 0.76, "0 to 0.3 eV": 0.8, "0 to 1.5 eV": 1.16}, "shares_at_the_fermi_level_percent": {"Fe 3d": 40, "La 5d": 34, "Ga 4p": 9, "La 4f": 4, "Ga 4s": 1, "the rest": 11}, "states_at_the_fermi_level_per_eV_per_atom_of_its_element": {"La 5d": 0.62, "La 4f": 0.077, "Fe 3d": 0.73, "Ga 4s": 0.019, "Ga 4p": 0.34}}, "ground_state": {"method": "r²SCAN", "program": "our DFT code", "energy_above_hull_meV_per_atom": 218, "magnetic_order": "antiferromagnetic"}, "notes_on_the_results": {"notes": ["Within 1.5 eV of the Fermi level the density of states, per eV and atom and averaged over about 0.1 eV, is highest (1.59) at +1.20 eV. Within 1.5 eV of the Fermi level it is lowest (0.68) at −0.10 eV.", "The remaining notes are on the crystal's structure and ground state.", "In its magnetic order, a distortion strains the crystal by up to 0.5%, which is averaged out in the structure that is given."]}, "run_times": {"this_property": ["Our DFT code, r²SCAN single point with density of states (10 atoms, 294 k-points, 1,440-point k-mesh for the density of states, spin-polarised): 2.3 min on 16 vCPUs (AMD EPYC)."]}}